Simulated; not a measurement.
{"formula": "Ti4ZnSn", "space_group": "Pmmn", "property": "orbital make-up of the electronic states", "method": {"name": "r²SCAN, with Löwdin's projections of the states", "program": "our DFT code", "known_error": "In our tests on 61 crystals, our DFT code and VASP agreed within 0.05 eV on a centre and 1 point on a share nine times in ten, but another choice of orbitals often changes a share by 10 to 60% of itself, and typically moves a centre by 0.1 eV, or by 0.3 for an early metal's d and 0.7 for a metal's p."}, "notes": ["Our DFT code projects the states on free atoms' orbitals, made orthogonal by Löwdin's method, and our own script averages over energy, so counts and shares are approximate.", "A shell's centre is the mean energy of the middle 80% of its filled states, over all its element's atoms, and its marks are the means around their 10% and 90% points. Its count includes its share of the bonds, so a formally empty shell has one too.", "In our tests against measurement (in arXiv:1505.05245 and arXiv:2007.11150), r²SCAN put the d states of Zn and Cd 1.6 to 3.2 eV too high.", "Energies are from the Fermi level, and states are counted down to −17 eV. A shell may have gaps between its marks, so its centre is a mean and needn't be a level. Weight in a distant band can pull a mark far out, and the centre too.", "Densities of states are of both spins, and are converged to about 5%, except beside narrow peaks and in dips. Those at the Fermi level are averaged over about 0.1 eV, so beside a steep edge they take in its tail.", "The rest of the states lies in shells that aren't named, such as most elements' outer s, or in no orbital, as between the atoms. Most metals' empty p shells aren't projected on, so their neighbours' counts and shares take in part of that weight.", "These states are calculated without spin–orbit coupling, which would split Sn 5p."], "caution": "The crystal's structure or ground state is in some doubt; see the notes after the results.", "values": {"filled_shells": {"Ti 3d": {"electrons_per_atom": 3.0, "centre_eV": -1.29, "lower_mark_eV": -3.5, "upper_mark_eV": -0.3}, "Zn 3d": {"electrons_per_atom": 9.9, "centre_eV": -7.33, "lower_mark_eV": -7.4, "upper_mark_eV": -7.2}, "Sn 5s": {"electrons_per_atom": 1.4, "centre_eV": -8.28, "lower_mark_eV": -9.5, "upper_mark_eV": -4.7}, "Sn 5p": {"electrons_per_atom": 3.3, "centre_eV": -3.19, "lower_mark_eV": -5.4, "upper_mark_eV": -1.4}}, "states_at_the_fermi_level_per_eV_per_atom": 0.39, "mean_states_per_eV_per_atom_in_ranges_from_the_fermi_level": {"−1.5 to 0 eV": 1.07, "−0.3 to 0 eV": 0.62, "0 to 0.3 eV": 0.59, "0 to 1.5 eV": 1.14}, "shares_at_the_fermi_level_percent": {"Ti 3d": 88, "Sn 5p": 2, "the rest": 10}, "states_at_the_fermi_level_per_eV_per_atom_of_its_element": {"Ti 3d": 0.51, "Zn 3d": 0.01, "Sn 5s": 0.004, "Sn 5p": 0.052}}, "structure": {"origin_choice": 2, "cell": {"a": 4.654, "b": 5.621, "c": 7.934}, "sites": [["Ti", "2a", 0.25, 0.25, 0.0844], ["Ti", "2a", 0.25, 0.25, 0.4171], ["Ti", "4e", 0.25, 0.5054, 0.7621], ["Zn", "2b", 0.25, 0.75, 0.0648], ["Sn", "2b", 0.25, 0.75, 0.3975]], "relaxed_in": "r²SCAN", "starting_structure": "a calculated one from the Alexandria database"}, "ground_state": {"method": "r²SCAN", "program": "our DFT code", "energy_above_hull_meV_per_atom": 101, "magnetic_order": "antiferromagnetic", "kind_of_order_is_decided_in_this_method": false}, "notes_on_the_results": {"notes": ["Within 1.5 eV of the Fermi level the density of states, per eV and atom and averaged over about 0.1 eV, is highest (1.58) at +0.85 eV. Within 1.5 eV of the Fermi level it is lowest (0.39) at the Fermi level.", "The remaining notes are on the crystal's structure and ground state.", "The magnetic order is undecided, since the lowest states are too close to rank with confidence. Only some starts reach its moments, and DFT often gives such a metal moments that the real one lacks, so this one's may not be real."]}, "run_times": {"this_property": ["Our DFT code, r²SCAN single point with density of states (12 atoms, 280 k-points, 1,512-point k-mesh for the density of states, spin-polarised): 5.5 min on 16 vCPUs (AMD EPYC)."]}}